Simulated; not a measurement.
{"formula": "AgGa4", "space_group": "Cmcm", "property": "electric field gradients and quadrupole couplings", "method": {"name": "r²SCAN", "program": "dft", "known_error": "In our tests on 74 crystals, 83 quadrupole couplings of various elements lay typically 10% from the measured ones, and within 25% four times in five, though small ones can be far off."}, "notes": ["The gradients are for atoms at rest. Vzz is the tensor's principal value of largest size. A coupling is the size of eQVzz/h, for the isotope's tabulated quadrupole moment Q (Stone, IAEA, INDC(NDS)-0833, 2021). A site's number counts its element's sites in the structure's order."], "caution": "Some of these results are doubtful; see the notes after them.", "values": {"sites": {"Ag": {"Vzz_1e21_V_per_m2": -0.65, "asymmetry": 0.34}, "Ga1": {"Vzz_1e21_V_per_m2": 3.05, "asymmetry": 0.61, "Vzz_axis": "at 61° to its shortest bond (to Ga)", "isotope": "69Ga", "quadrupole_coupling_size_MHz": 12.6, "highest_NQR_line_MHz": 6.7}, "Ga2": {"Vzz_1e21_V_per_m2": -4.09, "asymmetry": 0.98, "isotope": "69Ga", "quadrupole_coupling_size_MHz": 16.9, "highest_NQR_line_MHz": 9.72}}}, "structure": {"cell": {"a": 6.225, "b": 13.952, "c": 4.306}, "sites": [["Ag", "4c", 0, 0.0652, 0.25], ["Ga", "8g", 0.2029, 0.7036, 0.25], ["Ga", "8g", 0.2064, 0.4133, 0.25]], "relaxed_in": "r²SCAN", "starting_structure": "a calculated one from the Alexandria database"}, "ground_state": {"method": "r²SCAN", "program": "dft", "energy_above_hull_meV_per_atom": 65, "magnetic_order": "none"}, "notes_on_the_results": {"notes": ["By Löwdin's projections, Ga1's p orbital along the axis of Vzz holds 0.62 electrons, and the two across it 0.71 each on average; Ga2's p orbital along the axis of Vzz holds 0.74 electrons, and the two across it 0.62 each on average. These counts move charge from anions to cations, so they compare only between sites with like neighbours, and to about 0.03 electron. In our tests an imbalance of under 0.2 electron followed the gradient poorly.", "At Ag, a coarser mesh of k-points may change the gradient by up to a quarter, or by 0.04 × 10²¹ V/m² where it is small.", "Where the asymmetry is near 1, Vzz's sign and axis say little."]}, "run_times": {"this_property": ["r²SCAN single point with electric field gradients, 2 runs (10 atoms): 18 s (1,040 k-points) and 31 s (2,240 k-points) on 16 vCPUs (Intel Xeon).", "r²SCAN single point (10 atoms, 448 k-points): 20 s on 4 vCPUs (AMD EPYC).", "Together these used 14 vCPU-minutes."]}}